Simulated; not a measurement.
{"what": "The passage of one Y atom through monolayer 1H-MoTe₂ with two Te vacancies, one in each face and as close as they can be.", "series": ["Metals through monolayer 1H-MoTe₂ with two Te vacancies, one in each face and as close as they can be (the metal changes)", "Y through openings in monolayer 1H-MoTe₂ (the opening changes)", "Y through sheets with two chalcogen vacancies, one in each face and as close as they can be (the sheet changes)"], "method": "Plane-wave PAW DFT in our DFT code, with a smooth cutoff about 450 eV, Gaussian smearing of 0.01 eV, a dipole correction and a search for lower electronic states at each minimum and top. Structures, and every value that names no other method, are from r²SCAN+rVV10 on Γ alone, at its own lattice constant. The values of HSE06+rVV10, rev-vdW-DF2, RPBE are single points at those structures, and not their own minima or saddles. HSE06's rVV10 has our DFT code's own fitted damping. RPBE has no dispersion. Each value under energies includes the change that r²SCAN+rVV10 gave on a Γ-centred 3×3 k-mesh. The periodic cell is neutral, with one guest, and the sheet free-standing, with no substrate, metal film or field. Energies are static, with no zero-point or thermal terms, and with collinear spin and no spin–orbit coupling.", "search": "The learned potential PET-MAD-S 1.6 proposed the structures: it dropped the atom on up to ten spots of each face (or of one, where they're alike) and put it at 16 random places in the sheet, all within 2.6 Å of the defect's middle, and relaxed 14 ways through, of which 1 had its minima relaxed in DFT. The minima and tops given here were then relaxed in r²SCAN+rVV10, with every atom free and the cell fixed, the tops by a climbing elastic band. The atom was also dropped into the widest channel in r²SCAN+rVV10 itself. The path is the lowest over all those hops, which may be joined through copies by symmetry. Hops that looked far lower than the highest weren't climbed. No search was made for a path on which one of the sheet's atoms goes on in the guest's place, so a lower route may exist.", "lab_check": "The barriers are unchecked, as we found no measured one for a metal's passage through a known opening. Against related measurements, mostly on supported sheets or bulk crystals, r²SCAN+rVV10 missed two of our marks. Taking a top under the free atom's energy plus 0.3 eV as passable, it gave 4 of 5 reported outcomes (3 of them inferred with DFT's help), but not the only one that was blocked, Au at bilayer silica. For K on graphene it gave a binding 46% (0.46 eV) stronger, and a height just over 7% lower, than those on graphite, against marks of 25% and 7%. It met our marks on 6 bond lengths in graphene's holes (1.2% off on average; 4 are EXAFS fits of N-doped carbon powders) and on adatoms' sites and magnetism (5 of 6 right, but not Co's site).", "known_errors": "The search can miss a lower path or minimum. A second one, with other random starts and twice the effort, moved 5 of 58 random cases' barriers by over 0.1 eV: one down by 0.4 eV (53%), and four up by 8 to 14%. Another learned potential led DFT to a barrier over 0.1 eV lower in 2 of 27 (by 4 to 5%), and to such a deeper minimum in 1 of 28 (by 7% of its binding). Cells about twice as large moved 10 barriers by 0.05 eV on average (1.5% of their mean, but 45% of the smallest), and their binding energies by up to 7%, though the cases that depend most on the k-mesh weren't among them. In 4 cases VASP, on the same structures, differed by up to 0.02 eV in the barrier (at most 8%) and up to 0.13 eV in the binding energy (29% of that one).", "definitions": "A minimum counts if the guest has pulled none of the sheet's atoms from its place and lies within 3.4 Å of the defect's axis, or else only where no other was found. A landing is the lowest such one that an atom dropped from that side relaxed into, which can lie within the sheet, or at which the proposed paths stopped at over 2.3 Å from the middle on that side, if the way from there has the same top. A barrier is the path's top over that landing, so it leaves out the energy to get away again afterwards. The binding energy is the free atom's and the empty sheet's, less that of the deepest minimum that counts, which needn't lie on the path. A height is over the sheet's middle plane, as that lies about the atom. The solid metal is hcp Y.", "empty_sheet": {"cell": "Mo21Te40", "unstrained_lattice_constant_A": 3.54, "faces_are_alike": true, "widest_straight_channel_radius_to_the_nuclei_A": 1.87, "cell_moment_muB": {"r²SCAN+rVV10": 0.0, "HSE06+rVV10": 0.0, "rev-vdW-DF2": 0.0, "RPBE": 0.0}, "highest_filled_and_lowest_empty_level_from_the_upper_vacuum_eV": {"r²SCAN+rVV10": [-5.1, -4.03], "HSE06+rVV10": [-5.35, -3.89]}, "about": "This is the lowest form that was found from starts near the plain cut. One whose atoms have hopped to other sites could be lower.", "largest_move_as_the_opening_relaxed_A": 0.45}, "free_atom_moment_muB": {"r²SCAN+rVV10": 1.0, "HSE06+rVV10": 1.0, "rev-vdW-DF2": 1.0, "RPBE": 1.0}, "outcome": "A trap lies on the path, out of which the atom has to climb about 1.1 eV in r²SCAN+rVV10, more than the barrier from above. In r²SCAN+rVV10 the opening holds the atom 3.3 eV more tightly than the perfect sheet does, so getting away costs more than passing. In its deepest minimum the guest has taken the site of one Mo, which it has pushed 2.3 Å away. That minimum still counts, as that atom keeps at least half of its bonds.", "energies": {"barrier_from_above_eV": {"r²SCAN+rVV10": 0.89, "HSE06+rVV10": 0.62, "rev-vdW-DF2": 0.93, "RPBE": 0.95}, "binding_energy_eV": {"r²SCAN+rVV10": 5.28, "HSE06+rVV10": 6.25, "rev-vdW-DF2": 4.8, "RPBE": 3.96}, "top_over_the_free_atom_eV": {"r²SCAN+rVV10": -4.22, "HSE06+rVV10": -4.89, "rev-vdW-DF2": -3.89, "RPBE": -3.15}, "top_over_the_deepest_minimum_eV": {"r²SCAN+rVV10": 1.06, "HSE06+rVV10": 1.36, "rev-vdW-DF2": 0.91, "RPBE": 0.81}, "deepest_minimum_over_the_solid_metal_eV": {"r²SCAN+rVV10": -0.95}, "top_over_the_solid_metal_eV": {"r²SCAN+rVV10": 0.11}, "deepest_minimum_over_an_adatom_on_the_perfect_sheet_eV": {"r²SCAN+rVV10": -3.26, "HSE06+rVV10": -4.24, "rev-vdW-DF2": -2.92, "RPBE": -2.65}, "top_over_an_adatom_on_the_perfect_sheet_eV": {"r²SCAN+rVV10": -2.2, "HSE06+rVV10": -2.87, "rev-vdW-DF2": -2.01, "RPBE": -1.84}}, "agreement": {"barrier_from_above": "The 4 functionals span 0.33 eV (37% of r²SCAN+rVV10's value), and agree on the sign.", "binding_energy": "The 4 functionals span 2.29 eV (43% of r²SCAN+rVV10's value), and agree on the sign.", "top_over_the_free_atom": "The 4 functionals span 1.74 eV (41% of r²SCAN+rVV10's value), and agree on the sign."}, "landing_from_above": {"height_A": 2.25, "nearest_neighbours_A": {"Mo": [2.83, 2.97, 2.99], "Te": [3.22, 3.23, 3.28, 3.3]}, "guest_hirshfeld_moment_muB": 0.05, "guest_bader_charge_e": 1.52, "sheet_bonds_opened": ["Mo–Mo from 2.76 to 3.40 Å", "Mo–Mo from 2.76 to 3.41 Å"], "largest_move_of_a_sheet_atom_A": 0.45, "cell_moment_muB": {"r²SCAN+rVV10": 1.0, "HSE06+rVV10": 1.0, "rev-vdW-DF2": 1.0, "RPBE": 1.0}, "highest_filled_and_lowest_empty_level_from_the_upper_vacuum_eV": {"r²SCAN+rVV10": [-4.48, -3.76], "HSE06+rVV10": [-4.82, -3.64]}}, "deepest_minimum": {"height_A": 0.0, "nearest_neighbours_A": {"Mo": [2.77, 2.78, 3.09, 3.42], "Te": [3.18, 3.18, 3.36, 3.36, 3.46, 3.47]}, "guest_hirshfeld_moment_muB": 0.17, "guest_bader_charge_e": 1.51, "sheet_bonds_opened": ["Mo–Mo from 2.76 to 5.53 Å", "Mo–Mo from 2.76 to 5.50 Å"], "sheet_bonds_made": ["Mo–Mo from 3.86 to 2.55 Å", "Mo–Mo from 3.86 to 2.58 Å", "Mo–Te from 4.87 to 2.81 Å", "Mo–Te from 4.87 to 2.81 Å"], "largest_move_of_a_sheet_atom_A": 2.29, "cell_moment_muB": {"r²SCAN+rVV10": 1.0, "HSE06+rVV10": 1.0, "rev-vdW-DF2": 1.0, "RPBE": 1.0}, "highest_filled_and_lowest_empty_level_from_the_upper_vacuum_eV": {"r²SCAN+rVV10": [-4.82, -4.25], "HSE06+rVV10": [-5.11, -4.15]}}, "top_of_the_path": {"height_A": 1.81, "nearest_neighbours_A": {"Mo": [2.91, 3.11, 3.13], "Te": [3.07, 3.07, 3.23, 3.26]}, "guest_hirshfeld_moment_muB": 0.23, "guest_bader_charge_e": 1.59, "sheet_bonds_opened": ["Mo–Mo from 2.76 to 4.66 Å", "Mo–Mo from 2.76 to 4.64 Å"], "sheet_bonds_made": ["Mo–Mo from 3.86 to 2.79 Å"], "largest_move_of_a_sheet_atom_A": 1.53, "cell_moment_muB": {"r²SCAN+rVV10": 1.0, "HSE06+rVV10": 1.0, "rev-vdW-DF2": 1.0, "RPBE": 1.0}, "highest_filled_and_lowest_empty_level_from_the_upper_vacuum_eV": {"r²SCAN+rVV10": [-4.52, -4.13], "HSE06+rVV10": [-4.89, -4.06]}, "energy_of_bending_the_sheet_alone_eV": 2.44}, "path": {"about": "From above to below, in r²SCAN+rVV10, without the finer mesh. Energies count from the landing from above, and the images' include the smearing's entropy.", "steps": [{"minimum_eV": 0.0, "height_A": 2.25, "nearest_neighbours_A": {"Mo": [2.83, 2.97, 2.99], "Te": [3.22, 3.23, 3.28, 3.3]}}, {"hop": "climbed", "top_eV": 0.21, "images_height_A": [2.25, 2.27, 2.3, 2.29, 2.29], "images_eV": [0.0, 0.01, 0.05, 0.21, 0.16], "images_cell_moment_muB": [1.0, 1.0, 1.0, 1.0, 1.0]}, {"minimum_eV": 0.16, "height_A": 2.29, "nearest_neighbours_A": {"Mo": [2.87, 2.88, 2.88], "Te": [3.34, 3.35, 3.37, 3.37]}}, {"hop": "climbed", "top_eV": 0.79, "images_height_A": [2.29, 2.24, 2.05, 1.81, 1.4, 0.68, 0.0], "images_eV": [0.16, 0.0, 0.32, 0.81, 0.16, 0.01, -0.29], "images_cell_moment_muB": [1.0, 1.0, 1.0, 1.0, 1.0, 1.0, 1.0], "its_dips_relaxed": [{"minimum_eV": 0.0, "height_A": 2.25, "nearest_neighbours_A": {"Mo": [2.83, 2.97, 2.99], "Te": [3.22, 3.23, 3.28, 3.3]}}]}, {"minimum_eV": -0.29, "height_A": 0.0, "nearest_neighbours_A": {"Mo": [2.77, 2.78, 3.09, 3.42], "Te": [3.18, 3.18, 3.36, 3.36, 3.46, 3.47]}}, {"hop": "a copy of another by symmetry", "top_eV": 0.79, "images_height_A": [-0.0, -0.68, -1.4, -1.81, -2.05, -2.24, -2.29], "images_eV": [-0.29, 0.01, 0.16, 0.81, 0.32, 0.0, 0.16], "images_cell_moment_muB": [1.0, 1.0, 1.0, 1.0, 1.0, 1.0, 1.0], "its_dips_relaxed": [{"minimum_eV": 0.0, "height_A": -2.25, "nearest_neighbours_A": {"Mo": [2.83, 2.97, 2.99], "Te": [3.22, 3.23, 3.28, 3.3]}}]}, {"minimum_eV": 0.16, "height_A": -2.29, "nearest_neighbours_A": {"Mo": [2.87, 2.88, 2.88], "Te": [3.34, 3.35, 3.37, 3.37]}}, {"hop": "a copy of another by symmetry", "top_eV": 0.21, "images_height_A": [-2.29, -2.29, -2.3, -2.27, -2.25], "images_eV": [0.16, 0.21, 0.05, 0.01, 0.0], "images_cell_moment_muB": [1.0, 1.0, 1.0, 1.0, 1.0]}, {"minimum_eV": 0.0, "height_A": -2.25, "nearest_neighbours_A": {"Mo": [2.83, 2.97, 2.99], "Te": [3.22, 3.23, 3.28, 3.3]}}], "crosses_this_far_from_the_axis_A": 1.2}, "structures": {"about": "Cartesian positions in Å, from r²SCAN+rVV10, of the guest and of 24 of the sheet's atoms about its way.", "cell": [[15.928, 3.065, 0.0], [-10.619, 12.261, 0.0], [0.0, 0.0, 18.0]], "empty": ["Mo -1.38 0.81 0.00", "Mo -3.51 4.02 0.00", "Te -1.70 2.90 1.77", "Te -1.70 2.90 -1.77", "Mo 3.48 -2.01 0.00", "Mo 1.39 0.79 0.00", "Te 3.36 0.02 1.77", "Te 3.36 0.02 -1.77", "Mo 0.00 4.02 0.00", "Te 1.70 2.88 1.77", "Te 1.70 2.88 -1.77", "Mo 5.24 1.03 0.00", "Mo 3.51 4.01 0.00", "Mo -1.73 -5.05 0.00", "Mo -3.48 -2.01 0.00", "Te -1.66 -2.92 1.77", "Te -1.66 -2.92 -1.77", "Mo -5.23 1.04 0.00", "Te -3.35 0.03 1.77", "Te -3.35 0.03 -1.77", "Mo 1.72 -5.05 0.00", "Mo -0.01 -1.60 0.00", "Te 1.65 -2.91 1.77", "Te 1.65 -2.91 -1.77"], "landing_from_above": ["Y 0.31 0.20 2.23", "Mo -1.60 0.53 -0.02", "Mo -3.46 3.99 0.03", "Te -1.62 2.80 1.76", "Te -1.64 2.81 -1.73", "Mo 3.52 -1.95 -0.01", "Mo 1.77 1.02 -0.05", "Te 3.51 0.03 1.81", "Te 3.53 0.02 -1.85", "Mo 0.09 4.03 -0.01", "Te 1.80 3.03 1.81", "Te 1.80 3.05 -1.85", "Mo 5.29 1.05 -0.01", "Mo 3.57 4.07 0.00", "Mo -1.78 -5.06 0.00", "Mo -3.59 -2.07 -0.01", "Te -1.81 -2.99 1.81", "Te -1.80 -3.00 -1.84", "Mo -5.26 1.00 0.00", "Te -3.48 -0.07 1.81", "Te -3.49 -0.05 -1.84", "Mo 1.72 -4.98 0.03", "Mo -0.34 -1.66 -0.01", "Te 1.60 -2.80 1.76", "Te 1.60 -2.82 -1.73"], "deepest_minimum": ["Y 0.77 0.92 0.00", "Mo -1.94 0.34 0.00", "Mo -3.43 3.89 0.00", "Te -1.57 2.63 1.69", "Te -1.57 2.63 -1.69", "Mo 3.57 -2.09 0.00", "Mo 3.34 1.97 0.00", "Te 3.57 -0.05 1.80", "Te 3.57 -0.05 -1.80", "Mo 0.01 4.25 0.00", "Te 1.81 3.30 1.83", "Te 1.81 3.30 -1.83", "Mo 5.58 0.76 0.00", "Mo 3.55 4.54 0.00", "Mo -1.84 -5.08 0.00", "Mo -3.70 -2.15 0.00", "Te -1.95 -3.07 1.89", "Te -1.95 -3.07 -1.89", "Mo -5.32 0.93 0.00", "Te -3.65 -0.17 1.92", "Te -3.65 -0.17 -1.92", "Mo 1.71 -4.96 0.00", "Mo -0.61 -1.85 0.00", "Te 1.50 -2.77 1.70", "Te 1.50 -2.77 -1.70"], "top_of_the_path": ["Y 0.72 0.41 1.84", "Mo -1.81 0.41 -0.01", "Mo -3.45 3.93 0.02", "Te -1.61 2.69 1.74", "Te -1.61 2.71 -1.68", "Mo 3.55 -1.92 0.04", "Mo 2.71 1.55 0.05", "Te 3.74 -0.09 2.02", "Te 3.62 -0.05 -1.91", "Mo 0.12 4.01 0.03", "Te 1.83 3.27 2.00", "Te 1.80 3.14 -1.90", "Mo 5.40 0.82 0.00", "Mo 3.43 4.31 0.00", "Mo -1.82 -5.05 -0.03", "Mo -3.64 -2.10 -0.03", "Te -1.90 -3.03 1.85", "Te -1.89 -3.02 -1.92", "Mo -5.33 0.97 -0.02", "Te -3.62 -0.12 1.84", "Te -3.60 -0.11 -1.90", "Mo 1.71 -4.93 0.02", "Mo -0.57 -1.74 -0.02", "Te 1.53 -2.72 1.73", "Te 1.55 -2.73 -1.67"]}, "run_times": ["relaxation with r²SCAN+rVV10 in our DFT code (3 atoms): 9 s on 8 vCPUs (AMD EPYC).", "starting structures, relaxed by the learned potential PET-MAD-S 1.6 (61 atoms): 36 s on 4 vCPUs (AMD EPYC).", "r²SCAN+rVV10 relaxations in our DFT code, with searches for lower electronic states, 20 runs (61 to 62 atoms): 117 to 527 s each on 16 vCPUs (AMD EPYC, Intel Xeon).", "a search for resting places and paths, by the learned potential PET-MAD-S 1.6 (62 atoms): 626 s on 8 vCPUs (Intel Xeon).", "r²SCAN+rVV10 climbing elastic band in our DFT code, with a search for lower electronic states at its top, 2 runs (62 atoms): 1,224 to 4,423 s each on 16 vCPUs (AMD EPYC).", "single points in our DFT code, with searches for lower electronic states, by r²SCAN+rVV10, rev-vdW-DF2, RPBE, 5 runs (1 to 62 atoms): 77 to 3,137 s each on 16 vCPUs (AMD EPYC, Intel Xeon).", "HSE06+rVV10 single point in our DFT code, started from r²SCAN+rVV10's, with searches for lower electronic states, 3 runs (62 atoms): 54 to 152 s each on one H100.", "single points in our DFT code, with searches for lower electronic states, by r²SCAN+rVV10 (61 atoms): 1,091 s on 16 vCPUs (Intel Xeon).", "HSE06+rVV10 single point in our DFT code, started from r²SCAN+rVV10's, with searches for lower electronic states, 2 runs (1 to 61 atoms): 18 to 58 s each on one H200.", "r²SCAN+rVV10 relaxation of the solid metal in our DFT code (2 atoms): 39 s on 8 vCPUs (AMD EPYC)."]}